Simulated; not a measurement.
{"formula": "C15H12N2O", "space_group": "P-1", "property": "refractive index and optical absorption", "method": {"name": "r²SCAN+rVV10 by independent particles, moved to HSE06's gap, without excitons, local fields, phonons or spin–orbit coupling", "program": "dft", "known_error": "In our tests on three crystals of molecules or rare-gas atoms the refractive index was 6 to 9% too high, partly because their relaxed cells are denser than the measured ones."}, "notes": ["Local fields, which are strong in a molecule or a molecular ion, would lower the index most along its bonds, and can halve the birefringence, though they hardly changed a carbonate's.", "The onsets rest on HSE06's gap, which is too narrow in such crystals, and leave out excitons, which lower a real edge and so take back much of that error, or reverse it. In our two tests, that gap lay 0.3 and 0.4 eV above the measured edge of absorption.", "Coordinates of k are in the reciprocal axes of the conventional cell.", "The remaining notes are on the crystal's structure and ground state.", "In a crystal of molecules, the gap in r²SCAN+rVV10 was typically 35 to 45% narrower than by G₀W₀ in our tests."], "values": {"refractive_index_at_long_wavelengths": 1.84, "electronic_permittivity": 3.38, "refractive_index_at_589_nm": 1.91, "refractive_index_at_589_nm_by_polarisation": {"at 56° from b": 1.67, "at 33° from c": 1.96, "at 41° from a": 2.08}, "birefringence_at_long_wavelengths": 0.335, "birefringence_at_589_nm": 0.407, "abbe_number": 15, "onset_of_direct_absorption_at_1_per_μm_eV": 3.5, "onset_above_band_gap_eV": 0.01, "onset_of_direct_absorption_at_10_per_μm_eV": 3.78, "direct_absorption_at_589_nm_per_μm": 0, "efficiency_of_an_ideal_solar_cell_0.5_μm_thick_by_direct_absorption_percent": 1.3}, "structure": {"cell": {"a": 5.172, "b": 9.121, "c": 12.584, "alpha": 74.31, "beta": 81.65, "gamma": 88.85}, "sites": [["C", "2i", 0.0171, 0.4958, 0.3274], ["C", "2i", 0.0389, 0.6884, 0.7749], ["C", "2i", 0.0999, 0.4304, 0.2391], ["C", "2i", 0.1457, 0.9342, 0.1806], ["C", "2i", 0.2041, 0.8673, 0.0933], ["C", "2i", 0.2035, 0.5596, 0.598], ["C", "2i", 0.2652, 0.7474, 0.6998], ["C", "2i", 0.3063, 0.9063, 0.2628], ["C", "2i", 0.3084, 0.1487, 0.4501], ["C", "2i", 0.3474, 0.6823, 0.6099], ["C", "2i", 0.3924, 0.0856, 0.3589], ["C", "2i", 0.4189, 0.7735, 0.0874], ["C", "2i", 0.4289, 0.2555, 0.8266], ["C", "2i", 0.4804, 0.7046, 0.9915], ["C", "2i", 0.4833, 0.1897, 0.7385], ["H", "2i", -0.0234, 0.7397, 0.8424], ["H", "2i", -0.0249, 1.004, 0.1871], ["H", "2i", 0.1289, 0.5902, 0.336], ["H", "2i", 0.0785, 0.8869, 0.029], ["H", "2i", 0.1345, 0.103, 0.5086], ["H", "2i", 0.2764, 0.474, 0.1822], ["H", "2i", 0.2708, 0.5096, 0.5302], ["H", "2i", 0.2644, 0.331, 0.8281], ["H", "2i", 0.316, 0.6354, 0.985], ["H", "2i", 0.3497, 0.3682, 0.9992], ["H", "2i", 0.3669, 0.2137, 0.671], ["H", "2i", 0.4814, 0.2072, 0.0877], ["O", "2i", 0.2395, 0.9711, 0.352], ["N", "2i", 0.4012, 0.8657, 0.7139], ["N", "2i", 0.4351, 0.262, 0.4648]], "relaxed_in": "r²SCAN+rVV10", "starting_structure": "a measured one from the Crystallography Open Database"}, "ground_state": {"method": "r²SCAN+rVV10", "program": "dft", "energy_above_hull_meV_per_atom": 209, "magnetic_order": "none"}, "notes_on_the_results": {"notes": ["Every transition is moved up by 0.77 eV, which makes the least direct gap 3.50 eV, as in HSE06. That is also its band gap, to within 0.02 eV.", "The transition across r²SCAN+rVV10's least direct gap, at the zone-boundary point k = (0.5, 0, 0), is weak: its Kane energy 2|p|²/m is 0.62 eV, as a mean over polarisations. The first transition at that point whose mean Kane energy is 1 eV or more lies 0.75 eV higher.", "Some polarisation reaches 1 per μm at 3.50 eV, and at 3.80 eV all of them do, a spread of 0.30 eV. The first polarisation lies at 37° from a and the last at 28° from b, 87° apart.", "Up to 11 eV, the mean ε₂, smoothed by 0.1 eV, has peaks of 2.5 at 4.3 eV and 6.4 at 5.9 eV."]}, "run_times": {"this_property": ["HSE06 single point with band energies (60 atoms, 20 k-points, bands at 7 k-points): 69 s on 32 vCPUs (Intel Xeon).", "r²SCAN+rVV10 single point with independent-particle optics (60 atoms, 36 k-points, 18-point k-mesh for the optics, 228 bands, k·p interpolation between the k-points): 30 s on 16 vCPUs (AMD EPYC).", "r²SCAN+rVV10 single point with independent-particle optics (60 atoms, 36 k-points, 1 k-point for the optics, 83 empty bands): 25 s on 16 vCPUs (AMD EPYC).", "Together these used 51 vCPU-minutes."]}}